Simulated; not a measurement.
{"formula": "Sc2Co2Ga", "space_group": "Immm", "property": "magnetocrystalline anisotropy and orbital moments", "method": {"name": "r²SCAN with spin–orbit coupling, in the projected form, by second variation, summed by tetrahedra, without the spins' canting", "program": "dft", "known_error": "On 20 ferromagnetic metals in our tests, given their measured structures and orders, it had the measured easy direction for 16 and the anisotropy constant within a factor of two for 10, but another order can reverse its sign. r²SCAN has no unique form for spins that can tilt. On 60 random magnets with small cells, in the DFT code but with smearing, older PAW data and coarser k-meshes, the spin–orbit part in its multicollinear form, which we trust less, differed from the projected form's by a median of 21%, and had the other sign for 6."}, "notes": ["The anisotropy is for 0 K, and includes the dipolar energy. We haven't tested the orbital moments against measurements.", "The remaining notes are on the crystal's structure and ground state.", "r²SCAN puts the magnetic metals Cr, Fe and Co too low in energy beside many of their compounds, so one that has been made can seem unstable, most of all where that element is among its competing phases.", "r²SCAN can give a metal moments that are too large, or that the real one lacks, and can choose the wrong order."], "values": {"anisotropy_constant_MJ_per_m3": 0.12, "anisotropy_energy_meV_per_magnetic_atom": 0.029, "easy_axis": "b", "hard_axis": "a", "direction_is_clear_of_the_k_point_error": true, "orbital_moments_μB": {"spins along b": {"Sc": -0.004, "Co": 0.044}, "spins along c": {"Sc": -0.002, "Co": 0.048}}}, "structure": {"cell": {"a": 4.039, "b": 5.122, "c": 7.586}, "sites": [["Sc", "4i", 0, 0, 0.2934], ["Co", "4g", 0, 0.2814, 0], ["Ga", "2b", 0, 0.5, 0.5]], "relaxed_in": "r²SCAN", "starting_structure": "a calculated one, made by putting other elements into a structure from the Materials Project or the Crystallography Open Database and relaxing it with the learned potential PET-OMat"}, "ground_state": {"method": "r²SCAN", "program": "dft", "energy_above_hull_meV_per_atom": 62, "magnetic_order": "antiferromagnetic"}, "notes_on_the_results": {"notes": ["In the calculated order, spins are parallel out to 4.04 Å, and opposed in half of the Co–Co pairs at 4.31 Å and in none at 4.62 Å. The real crystal's pattern can be another.", "Spin–orbit coupling is added to the collinear state by second variation. In r²SCAN the spin moments within atomic spheres are Sc ±0.19 and ±0.01; Co ±0.88 μB.", "The easiest direction is b. Spins along c cost 0.0289 meV per magnetic atom more, and along a, the hardest, 0.0380. The barrier between the first two is K = 0.118 MJ/m³, to within about 0.012 from the k-points and how they are summed.", "In meV per magnetic atom, the energy along c less that along b is made of +0.0131 from spin–orbit coupling in second variation with smearing, +0.0059 from removing the smearing and +0.0099 from the dipolar fields between the atoms (without a sample's shape). Half the change in each element's spin–orbit energy is Sc +0.0002, Co +0.0070, Ga +0.0054. That splits what two elements cause together equally between them, and would add up to the first part if second order were exact.", "Orbital moments are means over a site's atoms, projected on orthogonalised (Löwdin) atomic orbitals, in second variation, and positive where parallel to the atom's spin.", "The dipolar part is summed over the spin density of the run without spin–orbit coupling. It leaves out each atom's field on itself, taking an atom to be all the points that lie nearest to it. With touching spheres as the atoms, it would be +0.0111 meV per magnetic atom, in place of +0.0099.", "In its projected form, r²SCAN sees the spin density only along the direction that is being tested, so a tilt of the spins away from that direction has no exchange field. Symmetry lets the spins cant when they lie along some of these directions. The projected form leaves out the energy of that canting, which can exceed the whole anisotropy, and reverse its sign.", "The finest k-mesh has 1,152 points. The directions' energies are summed on it by tetrahedra, which have no smearing but converge more slowly with the k-mesh. The density, the spin and orbital moments and the elements' shares have a Gaussian smearing of 0.1 eV. The PAW data and the cutoff, of 561 eV, are the defaults of the DFT code."]}, "run_times": {"this_property": ["r²SCAN single point (20 atoms, 144 k-points, spin-polarised): 60 s on 8 vCPUs (Intel Xeon).", "NumPy and SciPy, dipolar sum over the spin density: 16 s on 8 vCPUs (Intel Xeon).", "r²SCAN single point with force-theorem magnetic anisotropy, continued from the converged state, 2 runs (20 atoms, 144 k-points, spin-polarised): 5.8 min and 19 min (1,152-point k-mesh for the non-self-consistent bands) on 8 vCPUs (Intel Xeon).", "Together these used 3.5 vCPU-hours."]}}